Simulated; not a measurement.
{"material": "amorphous Ge₄₈Si₁₂Se₄₀", "nominal_atomic_percent": {"Ge": 48.0, "Se": 40.0, "Si": 12.0}, "how_its_cells_were_made": "A learned potential (a NEP) cooled 6 melts of about 100 atoms (starting temperature 1200 K) at 0.7 K/ps, under 0.3 GPa, and another, PET-MAD, annealed them. VASP, in r²SCAN+rVV10 without spin, then relaxed each glass's atoms and volume at 0 K. The melts were cooled under a load, which was chosen to bring six trial glasses near their measured densities. So fast a quench leaves more disorder than a real glass has, and the composition may really crystallise or unmix.", "cell": "Number 2 of 6. One cell's values scatter about the glass's.", "atoms_in_the_cell": {"Ge": 48, "Se": 40, "Si": 12}, "structure": {"method": "A learned potential's quench, last relaxed in r²SCAN+rVV10 by our DFT code.", "cubic_cell_side_angstrom": 13.694, "positions_angstrom": {"Ge": [[6.65, 1.27, 3.79], [4.89, 2.1, 2.1], [11.08, 2.42, 7.4], [13.11, 9.64, 11.14], [0.11, 5.17, 12.14], [9.54, 0.41, 10.68], [0.7, 3.74, 2.81], [8.0, 4.54, 11.37], [11.68, 4.07, 9.08], [10.55, 0.35, 8.49], [0.57, 1.49, 0.05], [4.6, 0.12, 0.63], [9.6, 10.26, 9.5], [2.48, 0.1, 13.03], [4.24, 13.26, 5.23], [3.61, 10.37, 10.53], [9.94, 5.57, 5.63], [3.55, 10.2, 13.06], [13.1, 1.58, 11.62], [6.81, 0.09, 13.08], [7.36, 7.94, 13.06], [2.07, 0.43, 4.9], [12.76, 11.58, 12.73], [1.11, 3.89, 0.36], [1.42, 9.82, 9.59], [4.0, 12.44, 9.32], [6.98, 4.11, 13.54], [9.07, 1.97, 4.32], [7.05, 10.29, 9.86], [4.5, 9.3, 7.1], [1.04, 1.41, 6.88], [5.12, 6.47, 10.0], [2.75, 2.38, 3.43], [6.43, 12.73, 9.34], [4.69, 12.47, 2.85], [12.63, 2.02, 3.42], [12.77, 0.07, 1.56], [10.81, 1.77, 12.2], [2.74, 3.2, 6.79], [5.71, 1.43, 6.14], [13.52, 13.01, 10.79], [0.08, 3.5, 10.25], [1.8, 1.97, 9.31], [0.85, 7.56, 11.68], [3.7, 11.62, 7.01], [10.4, 4.06, 11.32], [8.48, 11.81, 13.5], [2.24, 13.63, 10.56]], "Se": [[1.65, 7.45, 9.41], [2.87, 7.83, 6.1], [8.97, 7.04, 7.35], [11.54, 5.52, 12.79], [0.41, 5.76, 4.1], [7.06, 2.91, 9.82], [7.57, 8.71, 2.58], [7.04, 12.86, 6.95], [11.33, 8.63, 9.85], [6.42, 9.09, 5.75], [5.45, 5.73, 7.62], [10.61, 0.6, 0.58], [8.45, 5.33, 1.32], [9.97, 10.66, 7.11], [0.54, 9.14, 2.13], [3.96, 2.8, 8.81], [3.33, 4.01, 13.03], [12.79, 8.85, 5.6], [10.75, 10.53, 2.71], [7.23, 5.48, 4.63], [1.53, 11.63, 13.64], [10.12, 13.5, 4.8], [10.1, 11.86, 11.39], [11.16, 7.08, 2.71], [9.76, 8.6, 13.24], [2.69, 7.89, 13.16], [1.31, 11.05, 7.25], [0.73, 12.51, 3.71], [6.7, 10.36, 12.25], [7.86, 2.0, 0.45], [7.63, 6.79, 10.62], [11.99, 5.93, 7.43], [7.1, 12.67, 2.99], [12.56, 12.79, 8.58], [1.55, 5.07, 7.52], [4.77, 6.3, 1.99], [10.61, 3.31, 3.1], [3.95, 10.17, 2.92], [8.95, 3.14, 6.52], [4.11, 3.68, 4.94]], "Si": [[4.88, 4.24, 0.95], [1.33, 9.4, 5.6], [6.91, 6.97, 6.44], [5.07, 8.86, 9.4], [9.76, 8.66, 1.8], [13.53, 4.77, 6.1], [12.32, 8.96, 3.35], [12.89, 2.5, 5.82], [7.21, 0.79, 10.79], [9.34, 12.82, 6.86], [6.98, 6.49, 2.59], [1.77, 10.46, 3.57]]}}, "density": {"method": "The volume that VASP's r²SCAN+rVV10 gave after the learned potential's quench.", "known_error": "It was about 4% under the measured density in 32 chalcogenide glasses and films.", "g_per_cm3": 4.51}, "thermal_conductivity": {"method": "Calculated by the harmonic theory of Allen and Feldman, in r²SCAN+rVV10 without spin, by our plane-wave PAW DFT code. That relaxed the cell's atoms again at its volume, to 0.003 eV/Å, and found its force constants by perturbation theory, at 300 eV and Γ. They were interpolated to 4×4×4 wavevectors, with the long-ranged forces of the Born charges. A mode's diffusivity sums its couplings to the others by the heat flux, and we gave that sum's delta function a Gaussian's standard deviation of 0.5 meV, which is four spacings of the lower half of the modes. The modes have Bose–Einstein statistics, and the structure is frozen at every temperature. Anharmonicity, the long free paths of sound waves, any electrons' heat and a film's interfaces are left out.", "known_error": "It usually reads low, and it failed its check on changes. For about 35 chalcogenide glasses and films at room temperature, it gave a median of about 0.75 of the measured value, and 0.6 to 1.15 for eight in ten. Most bulk selenides read about 0.7, as did Ge₂Sb₂Te₅, the best-measured film, while one laboratory's films and two Te-rich glasses mostly read high. It followed the changes among bulk Ge–Ga–Se glasses, but among like tellurides it did worse than assuming none. Other temperatures are unchecked, and many such glasses soften or crystallise below 600 K.", "at_300_k_w_per_m_k": 0.241, "along_x_y_and_z_at_300_k_w_per_m_k": [0.28, 0.191, 0.251], "by_temperature_w_per_m_k": {"100 K": 0.208, "150 K": 0.226, "200 K": 0.234, "250 K": 0.238, "300 K": 0.241, "400 K": 0.243, "500 K": 0.244, "600 K": 0.245}}, "dielectric_response": {"method": "Perturbation theory in r²SCAN+rVV10 by our DFT code, on one shifted k-point, with the ions' part from the harmonic modes at Γ. One soft mode can dominate that part in a cell.", "known_error": "These weren't checked against measurements, and defect levels in a quenched cell's gap can inflate them. In 99 chalcogenide cells the electronic constant was a median 6% above that of a method in VASP, and the static one 9%. In this cell, the program warned that the k-points may be too few for this response.", "electronic_dielectric_constant": 12.3, "static_dielectric_constant": 16.4, "mean_born_charges_e": {"Ge": 0.93, "Se": -1.67, "Si": 1.85}}, "run_times": ["r²SCAN+rVV10 relaxation, perturbation theory with a field and Allen–Feldman sums in our DFT code (100 atoms): 880 s on 16 vCPUs (AMD EPYC)."]}